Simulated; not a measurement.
{"material": "amorphous SiO₂/largely crystalline HfO₂ with an oxide layer of 50% Ba and 50% Mg, at 10.9×10¹⁴ cations/cm²", "family": "thinner and thicker dipole layers between amorphous silica and largely crystalline hafnia", "design": {"dopant": "Ba", "codopant": "Mg", "share": 50, "cations": 12}, "added_cations_1e14_per_cm2": {"Ba": 5.44, "Mg": 5.44}, "method": "Learned potentials made this structure. NEP89 quenched the two films, and PET-MAD relaxed them, and then, with every mass set to 25 u, melted the middle of the stack at 5000 K, held it at 3200 K for 4.5 ps, cooled it to 1400 K in 9 ps and then to 100 K, and relaxed it. r²SCAN at 500 eV (PAW, Γ point, dipole correction) then relaxed it for up to 12 steps, towards 0.12 eV/Å. Atoms tagged 0 stayed where the potentials put them, and those tagged 2 moved as one body. The undoped stacks' and crystalline oxides' values were calculated beforehand in the DFT code, with the same PAW files. A threshold shift is the vacuum step of a blank, which is the same stack with a layer of HfO₂, less this stack's. The blank's layer has as many cations as this one. What HSE06 adds to the blank is taken from a blank with eight. No cell was tested for whether bonds still join the silica to the hafnia.", "check_against_measurements": "At this dose the method failed its check. With La, Al and Y, mean shifts from the blank were 0.37 V off, where predicting no shift gives 0.29, though the three came out in the measured order. From the stack with no layer, which wasn't the check's zero, they were 0.20 V off. The measured values were interpolated or scaled from other doses, and the other elements and quantities are unchecked at this one. No measured shift was compared for Ba. Measured with Mg alone, in other stacks: −0.2 V (Ritzenthaler et al., ICICDT 2015) and −0.5 V (Sato et al., VLSI Symposium 2008), both at unknown doses.", "limits": "There is no silicon channel, gate metal or fixed charge, and the layer was put at the interface by hand. The potentials have no explicit long-range electrostatics. PET-MAD's energies favour large dipoles more than r²SCAN's do, so it probably exaggerates differences between layers. The slab's free faces can set its gap. The melt's height is fixed by an assumed volume for each oxide, which the added thickness mostly repeats.", "note": "This is one small glass. Its step scatters from glass to glass by 0.6 to 1.2 V, depending on the layer, so only the mean of many is a prediction. A state's shares are as the DFT code divides it among the atoms, and another division would give other shares.", "zero_of_the_shifts": "The blank only adds HfO₂ to HfO₂, which should shift nothing, yet its vacuum step lies 0.41 ± 0.05 V from that of the stack with no layer, for an unknown cause. So the zero of these shifts is unsure by about that much, and those from the blank were mostly more negative than the measured ones.", "threshold_shift_of_all_cells_V": {"mean": -1.386, "standard_error": 0.094, "cells": 127, "mean_from_the_stack_with_no_layer": -0.976}, "r2SCAN": {"vacuum_step_hafnia_less_silica_eV": -0.302, "slab_gap_eV": 3.907, "highest_filled_state_shares": {"Si": 0.0, "O": 0.94, "Hf": 0.03, "Ba": 0.01, "Mg": 0.02}, "lowest_empty_state_shares": {"Si": 0.09, "O": 0.63, "Hf": 0.02, "Ba": 0.22, "Mg": 0.04}, "threshold_shift_V": -0.744, "largest_force_left_eV_per_angstrom": 0.105, "dopants": {"Ba": {"effective_coordination_number": 5.27, "oxygen_bond_angstrom": 2.688, "share_of_its_oxygens_on_Si": 0.44, "share_of_its_oxygens_on_Hf": 0.52}, "Mg": {"effective_coordination_number": 3.97, "oxygen_bond_angstrom": 1.998, "share_of_its_oxygens_on_Si": 0.4, "share_of_its_oxygens_on_Hf": 0.55}}, "Si_O_Si_bridges": 42, "oxygens_on_one_Si": 12, "O_O_bonds": 0}, "structure_from_the_learned_potentials": {"cell_angstrom": [10.5, 10.5, 30.0], "elements": "Si O O Si Si Si Si O O Si Si O Si O O O O O O Si O O Si O O O O Si O Si O Si O O O O O O Si O O O Si O Si O Si Si O Si O Si Si O O Si O O O O O O O Si O Si O O O O O O O O O Hf Hf Hf O O O Hf O Hf O Hf O Hf Hf Hf O O O Hf O O Hf Hf O O Hf Hf O O O Hf O O Hf O O Hf O O O O O Hf Hf O O Hf O O Hf O O Hf Hf O O O O O O O O O O O Hf O O O Ba Mg O Ba O Ba Mg O O Mg O O O Mg O Mg Ba O Ba Ba O O Mg O", "tags": "000110000011010101110110011001011111011101001111100011011110010010101010121212222212222122112112112121211122111211212122112212222111211211211122111111111111111111111111", "positions_angstrom": [[0.76, 0.581, 5.883], [4.452, 4.374, 8.049], [8.65, 3.185, 6.772], [4.54, 3.828, 14.783], [1.341, 5.564, 12.441], [4.683, 7.5, 6.582], [5.706, 1.906, 5.975], [0.191, 9.733, 6.59], [2.17, 0.05, 5.23], [8.631, 1.666, 6.183], [6.094, 7.049, 10.584], [5.59, 5.695, 11.418], [9.533, 9.768, 7.732], [1.777, 4.193, 13.286], [4.379, 6.017, 5.969], [0.52, 4.96, 11.145], [1.183, 1.844, 6.808], [3.284, 1.431, 16.764], [0.821, 10.39, 11.374], [9.924, 3.959, 10.499], [5.341, 3.475, 5.711], [5.044, 9.878, 9.429], [8.329, 4.005, 12.914], [3.704, 10.429, 7.485], [3.813, 7.754, 7.938], [4.626, 2.201, 14.662], [0.291, 7.871, 10.733], [9.352, 4.511, 7.376], [2.787, 3.875, 6.072], [4.113, 5.072, 11.773], [4.206, 8.718, 5.592], [0.755, 3.106, 13.873], [10.359, 9.916, 9.099], [9.766, 3.683, 13.618], [10.387, 2.386, 10.743], [6.938, 10.41, 13.722], [7.197, 1.58, 5.432], [4.649, 10.118, 15.475], [3.593, 3.414, 9.134], [6.823, 7.998, 11.607], [8.646, 0.603, 7.425], [3.72, 4.026, 10.621], [1.56, 3.396, 7.019], [2.054, 3.38, 8.565], [3.89, 8.638, 9.285], [4.506, 4.497, 13.27], [0.855, 9.222, 10.198], [4.686, 1.14, 15.943], [2.452, 9.18, 9.752], [7.62, 7.162, 7.731], [9.89, 1.242, 5.19], [4.726, 0.668, 8.515], [7.965, 1.138, 13.689], [3.382, 4.296, 15.815], [8.622, 8.436, 7.728], [0.037, 1.206, 11.848], [6.97, 6.809, 9.217], [4.02, 1.846, 9.402], [7.898, 5.421, 13.497], [9.582, 4.357, 8.972], [0.354, 4.46, 6.74], [9.108, 0.749, 12.531], [4.675, 0.869, 5.256], [4.265, 4.461, 6.424], [7.392, 2.687, 13.306], [3.661, 10.243, 5.86], [2.854, 6.077, 11.976], [8.454, 5.859, 7.147], [0.553, 6.538, 13.413], [5.608, 1.663, 7.592], [8.515, 4.081, 11.309], [6.298, 7.531, 6.844], [2.338, 5.023, 20.885], [6.565, 1.525, 24.808], [7.556, 8.45, 21.035], [5.127, 1.524, 23.282], [5.81, 1.465, 19.122], [10.382, 5.02, 23.278], [6.239, 10.273, 22.995], [9.01, 5.018, 24.746], [3.713, 6.78, 22.803], [10.377, 1.524, 23.279], [10.136, 5.096, 21.157], [5.124, 8.526, 23.288], [3.711, 10.277, 22.8], [7.712, 10.273, 24.38], [8.971, 3.264, 22.795], [3.568, 6.723, 20.626], [7.715, 6.772, 24.38], [7.715, 3.269, 24.378], [1.761, 8.834, 17.303], [2.347, 8.45, 20.751], [3.754, 8.529, 24.76], [0.903, 5.12, 19.439], [7.621, 7.213, 18.908], [8.965, 6.774, 22.796], [3.355, 10.256, 20.775], [8.788, 10.005, 20.627], [1.313, 8.524, 24.807], [4.943, 1.486, 21.064], [2.462, 6.774, 24.385], [8.653, 3.482, 20.751], [6.248, 3.272, 22.987], [2.369, 1.656, 21.031], [7.119, 10.43, 19.558], [2.147, 3.187, 16.994], [0.998, 3.272, 22.987], [6.57, 5.02, 24.808], [0.867, 1.721, 19.673], [2.191, 6.66, 18.972], [4.653, 3.112, 18.963], [2.464, 3.272, 24.381], [4.823, 5.024, 21.153], [4.823, 8.6, 21.144], [0.991, 6.774, 22.994], [8.676, 8.521, 15.732], [0.989, 10.275, 22.994], [8.733, 6.805, 20.617], [2.46, 10.275, 24.384], [9.006, 8.524, 24.751], [5.919, 4.428, 15.353], [6.087, 8.549, 19.409], [3.755, 1.524, 24.756], [3.72, 3.27, 22.799], [3.627, 3.376, 20.678], [6.24, 6.775, 22.997], [1.318, 5.021, 24.807], [10.376, 8.525, 23.28], [5.131, 5.021, 23.283], [10.156, 6.744, 19.081], [10.034, 3.401, 19.307], [10.17, 8.512, 21.1], [8.961, 10.275, 22.793], [2.127, 3.301, 19.085], [4.426, 10.253, 19.014], [6.566, 8.523, 24.81], [8.534, 1.413, 15.177], [1.735, 10.413, 19.384], [1.313, 1.527, 24.809], [7.372, 2.608, 19.537], [0.966, 8.393, 19.191], [7.624, 5.131, 20.637], [3.759, 5.023, 24.752], [9.005, 1.519, 24.753], [6.396, 4.952, 18.339], [9.831, 3.189, 17.346], [0.91, 2.798, 15.423], [4.831, 9.341, 12.781], [0.942, 1.686, 13.115], [9.12, 8.128, 12.551], [6.115, 5.911, 13.908], [9.839, 1.395, 21.015], [4.568, 7.651, 10.363], [7.221, 2.876, 15.768], [4.792, 6.995, 19.034], [0.661, 1.708, 17.642], [8.335, 4.093, 16.716], [2.882, 10.338, 17.767], [5.94, 1.625, 16.892], [6.594, 9.07, 15.443], [0.039, 10.391, 15.85], [6.311, 8.828, 17.399], [9.68, 6.016, 15.65], [3.825, 7.315, 16.599], [9.647, 9.551, 18.771], [0.809, 4.665, 17.347], [8.286, 8.56, 17.629], [5.525, 7.604, 14.527]]}, "structure_after_r2SCAN": {"cell_angstrom": [10.5, 10.5, 30.0], "elements": "Si O O Si Si Si Si O O Si Si O Si O O O O O O Si O O Si O O O O Si O Si O Si O O O O O O Si O O O Si O Si O Si Si O Si O Si Si O O Si O O O O O O O Si O Si O O O O O O O O O Hf Hf Hf O O O Hf O Hf O Hf O Hf Hf Hf O O O Hf O O Hf Hf O O Hf Hf O O O Hf O O Hf O O Hf O O O O O Hf Hf O O Hf O O Hf O O Hf Hf O O O O O O O O O O O Hf O O O Ba Mg O Ba O Ba Mg O O Mg O O O Mg O Mg Ba O Ba Ba O O Mg O", "tags": "000110000011010101110110011001011111011101001111100011011110010010101010121212222212222122112112112121211122111211212122112212222111211211211122111111111111111111111111", "positions_angstrom": [[0.76, 0.581, 5.883], [4.452, 4.374, 8.049], [8.65, 3.185, 6.772], [4.687, 3.88, 14.756], [1.437, 5.624, 12.384], [4.683, 7.5, 6.582], [5.706, 1.906, 5.975], [0.191, 9.733, 6.59], [2.17, 0.05, 5.23], [8.631, 1.666, 6.183], [6.146, 7.078, 10.577], [5.669, 5.702, 11.36], [9.533, 9.768, 7.732], [1.901, 4.272, 13.237], [4.379, 6.017, 5.969], [0.62, 5.005, 11.086], [1.183, 1.844, 6.808], [3.454, 1.473, 16.711], [0.928, 10.449, 11.316], [10.005, 3.996, 10.488], [5.341, 3.475, 5.711], [5.075, 9.874, 9.401], [8.47, 4.047, 12.927], [3.704, 10.429, 7.485], [3.813, 7.754, 7.938], [4.786, 2.257, 14.606], [0.316, 7.918, 10.763], [9.352, 4.511, 7.376], [2.787, 3.875, 6.072], [4.195, 5.1, 11.753], [4.206, 8.718, 5.592], [0.92, 3.156, 13.834], [10.365, 9.921, 9.089], [9.919, 3.705, 13.585], [10.49, 2.432, 10.697], [7.123, 10.456, 13.685], [7.197, 1.58, 5.432], [4.821, 10.18, 15.404], [3.595, 3.422, 9.141], [6.888, 8.036, 11.58], [8.646, 0.603, 7.425], [3.762, 4.038, 10.618], [1.56, 3.396, 7.019], [2.054, 3.38, 8.565], [3.912, 8.633, 9.29], [4.618, 4.557, 13.248], [0.881, 9.247, 10.189], [4.852, 1.199, 15.889], [2.47, 9.173, 9.717], [7.62, 7.162, 7.731], [9.89, 1.242, 5.19], [4.726, 0.668, 8.515], [8.138, 1.192, 13.697], [3.531, 4.348, 15.782], [8.622, 8.436, 7.728], [0.184, 1.272, 11.816], [6.997, 6.811, 9.204], [4.012, 1.847, 9.391], [8.047, 5.471, 13.495], [9.582, 4.357, 8.972], [0.354, 4.46, 6.74], [9.28, 0.824, 12.537], [4.675, 0.869, 5.256], [4.265, 4.461, 6.424], [7.533, 2.731, 13.32], [3.661, 10.243, 5.86], [2.952, 6.134, 11.923], [8.454, 5.859, 7.147], [0.658, 6.6, 13.358], [5.608, 1.663, 7.592], [8.614, 4.112, 11.319], [6.298, 7.531, 6.844], [2.528, 5.07, 20.83], [6.758, 1.572, 24.749], [7.755, 8.498, 20.983], [5.32, 1.571, 23.224], [5.998, 1.508, 19.073], [10.575, 5.066, 23.219], [6.432, 10.32, 22.937], [9.203, 5.065, 24.688], [3.906, 6.826, 22.744], [10.57, 1.57, 23.221], [10.332, 5.149, 21.096], [5.317, 8.572, 23.229], [3.904, 10.324, 22.741], [7.905, 10.319, 24.322], [9.164, 3.31, 22.736], [3.758, 6.77, 20.576], [7.908, 6.818, 24.322], [7.908, 3.315, 24.32], [1.946, 8.88, 17.241], [2.544, 8.497, 20.693], [3.946, 8.576, 24.701], [1.09, 5.169, 19.384], [7.816, 7.266, 18.849], [9.158, 6.82, 22.737], [3.549, 10.306, 20.725], [8.985, 10.056, 20.572], [1.506, 8.571, 24.749], [5.133, 1.529, 20.998], [2.655, 6.82, 24.326], [8.843, 3.531, 20.7], [6.441, 3.319, 22.928], [2.553, 1.707, 20.992], [7.322, 10.486, 19.506], [2.312, 3.225, 16.962], [1.191, 3.318, 22.928], [6.764, 5.066, 24.749], [1.056, 1.768, 19.635], [2.386, 6.707, 18.914], [4.831, 3.147, 18.895], [2.657, 3.318, 24.323], [5.017, 5.066, 21.083], [5.019, 8.659, 21.088], [1.184, 6.82, 22.936], [8.861, 8.566, 15.659], [1.182, 10.321, 22.935], [8.929, 6.853, 20.56], [2.653, 10.322, 24.325], [9.198, 8.57, 24.692], [6.069, 4.483, 15.314], [6.29, 8.601, 19.372], [3.948, 1.571, 24.698], [3.913, 3.317, 22.74], [3.817, 3.425, 20.62], [6.433, 6.821, 22.938], [1.511, 5.068, 24.749], [10.569, 8.571, 23.221], [5.324, 5.068, 23.225], [10.348, 6.794, 19.01], [10.218, 3.448, 19.259], [10.369, 8.564, 21.03], [9.154, 10.321, 22.735], [2.309, 3.346, 19.042], [4.617, 10.3, 18.954], [6.758, 8.57, 24.752], [8.701, 1.46, 15.183], [1.922, 10.462, 19.342], [1.506, 1.574, 24.75], [7.555, 2.658, 19.491], [1.159, 8.437, 19.148], [7.828, 5.182, 20.573], [3.952, 5.069, 24.694], [9.198, 1.565, 24.694], [6.574, 5.002, 18.322], [9.987, 3.22, 17.312], [1.097, 2.83, 15.371], [4.965, 9.425, 12.794], [1.147, 1.762, 13.031], [9.154, 8.163, 12.62], [6.261, 5.958, 13.901], [10.026, 1.441, 20.963], [4.618, 7.668, 10.359], [7.382, 2.94, 15.746], [4.991, 7.052, 18.992], [0.841, 1.751, 17.6], [8.508, 4.153, 16.677], [3.062, 10.386, 17.725], [6.111, 1.675, 16.83], [6.773, 9.136, 15.413], [0.225, 10.435, 15.841], [6.493, 8.88, 17.35], [9.869, 6.057, 15.651], [4.047, 7.385, 16.592], [9.839, 9.605, 18.707], [0.973, 4.702, 17.297], [8.473, 8.615, 17.57], [5.714, 7.674, 14.481]]}, "run_times": ["melt and quench of 2 cells with the learned potential PET-MAD, 64 runs (168 atoms): 2,081 to 5,093 s each on 4 vCPUs (AMD EPYC, Intel Xeon).", "r²SCAN relaxation, 127 runs (168 atoms): 87 to 958 s each on 16 vCPUs (AMD EPYC, Intel Xeon).", "HSE06 single point, 4 runs (168 atoms): 447 to 773 s each on 16 vCPUs (AMD EPYC, Intel Xeon)."]}